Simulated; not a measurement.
{"formula": "ZrFe3Co3Ga6", "space_group": "P-1", "property": "relaxed structure and formation energy", "method": {"name": "r²SCAN", "program": "dft", "known_error": "On magnetic metals in our tests, it missed measured formation enthalpies by 0.08 eV per atom and volumes by 2% on average. Its competing phases and elements may have used any of our builds. Put on one zero, their energies agreed within 0.13 meV per atom in nine of ten, but about one magnetic run in fifty ended in another state."}, "notes": ["A learned potential took the relaxation's first steps, and DFT finished it. No distortion of lower symmetry was looked for, except any that an order of spins or orbitals brings, so the crystal may be unstable against one.", "The hull is built from a list of measured and predicted phases of these elements, in the same method. Most of those were relaxed by a learned potential and then loosely by DFT, which in a few left the potential's cell as it was.", "In our tests the cohesive energies of 22 transition metals missed by 0.4 eV per atom on average, and a compound carries its elements' errors in proportion.", "The states at the Fermi level are averaged over about 0.1 eV.", "A label such as Fe1 counts that element's sites, in the structure's order.", "Our list of phases has no other structure of this formula, so none was compared.", "The relaxed crystal is itself among the listed phases, one from the Materials Project.", "r²SCAN puts the magnetic metals Cr, Fe and Co too low in energy beside many of their compounds, so one that has been made can seem unstable, most of all where that element is among its competing phases. In our tests, the formation energies of CoSb, Co₂P, Zr₂Co, HfCo₂, FeGe, FeSi and Cr₃Si lay about 0.1 to 0.2 eV per atom above measured ones, but those of Pt's alloys with Cr or Fe (CrPt₃, FePt, FePt₃ and Fe₃Pt) lay about as far below.", "r²SCAN can give a metal moments that are too large, or that the real one lacks, and can choose the wrong order."], "caution": "Some of these results are doubtful; see the notes after them.", "structure": {"cell": {"a": 4.976, "b": 6.463, "c": 6.462, "alpha": 80.62, "beta": 67.33, "gamma": 67.47}, "sites": [["Zr", "1a", 0, 0, 0], ["Fe", "1c", 0, 0.5, 0], ["Fe", "1e", 0.5, 0.5, 0], ["Fe", "1f", 0.5, 0, 0.5], ["Co", "1b", 0, 0, 0.5], ["Co", "2i", 0.4977, 0.2426, 0.7591], ["Ga", "2i", 0.0013, 0.6612, 0.3432], ["Ga", "2i", 0.3207, 0.1787, 0.1797], ["Ga", "2i", 0.3421, 0.6581, 0.6569]], "relaxed_in": "r²SCAN", "before_relaxation": {"source": "a calculated one from the Materials Project", "space_group": "P-1", "cell": {"a": 4.978, "b": 6.461, "c": 6.48, "alpha": 80.18, "beta": 67.85, "gamma": 67.89}, "sites": [["Zr", "1a", 0, 0, 0], ["Fe", "1c", 0, 0.5, 0], ["Fe", "1e", 0.5, 0.5, 0], ["Fe", "1f", 0.5, 0, 0.5], ["Co", "1b", 0, 0, 0.5], ["Co", "2i", 0.489, 0.2478, 0.7578], ["Ga", "2i", 0.0031, 0.6665, 0.3375], ["Ga", "2i", 0.3248, 0.1711, 0.1761], ["Ga", "2i", 0.3381, 0.6615, 0.6563]]}}, "values": {"formation_energy_eV_per_atom": -0.285, "energy_above_hull_meV_per_atom": 36, "cohesive_energy_eV_per_atom": 4.2, "band_gap_eV": 0.0, "states_at_fermi_level_per_eV_per_atom": 0.54, "unenhanced_sommerfeld_coefficient_mJ_per_K2_per_mol_of_atoms": 1.27, "density_g_per_cm3": 8.01, "volume_Å3_per_atom": 13.62, "magnetic_order": "antiferromagnetic", "kind_of_order_is_decided_in_this_method": false, "net_moment_μB_per_formula_unit": 0.0, "dimensions_of_bonding": 3, "is_polar": false, "nearest_neighbours_Å": {"Fe–Co": 2.46, "Co–Co": 2.48, "Co–Ga": 2.5, "Zr–Ga": 2.85}, "neighbours": {"Zr": "8 Ga (2 at 2.85 and 6 at 2.92 Å), 6 Co (2 at 3.20, 2 at 3.21 and 2 at 3.23 Å) and 6 Fe (4 at 3.23 and 2 at 3.24 Å)", "Fe1 and Fe2": "2 Co at 2.46 Å, 2 Fe at 2.49 Å, 6 Ga at 2.51 to 2.60 Å and 2 Zr at 3.23 to 3.24 Å [icosahedron]", "Fe3": "4 Co (2 at 2.47 and 2 at 2.49 Å), 6 Ga (2 at 2.50, 2 at 2.55 and 2 at 2.58 Å) and 2 Zr at 3.23 Å [icosahedron]", "Co1": "2 Co at 2.48 Å, 2 Fe at 2.49 Å, 6 Ga (2 at 2.50, 2 at 2.55 and 2 at 2.56 Å) and 2 Zr at 3.23 Å [icosahedron]", "Co2": "3 Fe (2 at 2.46 and 1 at 2.47 Å), 1 Co at 2.48 Å, 6 Ga at 2.53 to 2.63 Å and 2 Zr at 3.20 and 3.21 Å [distorted icosahedron]", "Ga1": "3 Co (1 at 2.56, 1 at 2.61 and 1 at 2.63 Å), 3 Fe (1 at 2.58, 1 at 2.59 and 1 at 2.60 Å), 7 Ga (1 at 2.66 and 6 at 3.02 to 3.14 Å) and 1 Zr at 2.85 Å", "Ga2": "3 Co (1 at 2.50 and 2 at 2.53 Å), 3 Fe (1 at 2.50 and 2 at 2.51 Å), 5 Ga at 2.85 to 3.06 Å and 2 Zr at 2.92 Å", "Ga3": "3 Co (2 at 2.54 and 1 at 2.55 Å), 3 Fe (1 at 2.55 and 2 at 2.56 Å), 7 Ga at 2.68 to 3.14 Å and 1 Zr at 2.92 Å"}, "lowest_mixture_of_other_formulas": [{"formula": "ZrCoGa5", "space_group": "P4/mmm", "share_of_atoms": 0.404, "formation_energy_eV_per_atom": -0.412, "structure_is_from": "the Materials Project"}, {"formula": "Fe2Co3Ga", "space_group": "P-3m1", "share_of_atoms": 0.346, "formation_energy_eV_per_atom": -0.25, "structure_is_from": "Alexandria"}, {"formula": "ZrFe6Ga6", "space_group": "Immm", "share_of_atoms": 0.25, "formation_energy_eV_per_atom": -0.272, "structure_is_from": "the Materials Project"}], "energy_above_that_mixture_meV_per_atom": 36}, "notes_on_the_results": {"notes": ["The formation energy is relative to ω-Zr (lower in r²SCAN than its usual form), ferromagnetic bcc Fe, ferromagnetic fcc Co (lower in r²SCAN than its usual form) and α-Ga.", "The magnetic order is undecided, since the lowest states are too close to rank with confidence."]}, "run_times": {"relaxation_and_ground_state": ["The learned potential PET-OMat, first guess at the structure, which DFT may not use (13 atoms): 17 s on 4 vCPUs (Intel Xeon).", "r²SCAN single point, 3 runs (13 atoms): from 19 s (75 k-points, spin-polarised) to 75 s (288 k-points, spin-polarised, light settings) on 4 vCPUs, summing to 1.9 min.", "r²SCAN single point, 14 runs (spin-polarised): from 26 s (13 atoms, 288 k-points, light settings) to 2.8 min (26 atoms, 144 k-points, light settings) on 16 vCPUs, summing to 17 min.", "r²SCAN single point (13 atoms, 288 k-points, spin-polarised, light settings): 4 s on one H100 GPU.", "r²SCAN relaxation (13 atoms, 280 k-points, spin-polarised, 5 steps): 6 s on one H100 GPU.", "r²SCAN relaxation, 2 runs (spin-polarised): 73 s (13 atoms, 540 k-points, 4 steps) and 2.1 min (26 atoms, 128 k-points, 5 steps) on 16 vCPUs (AMD EPYC).", "r²SCAN single point, with its SCF unconverged, 4 runs (13 atoms, 288 k-points, spin-polarised, light settings): 8.0 to 28 min each on 4 vCPUs, summing to 67 min.", "r²SCAN single point, with its SCF unconverged, 13 runs (spin-polarised, light settings): from 4.0 min to 5.9 min (both of those: 13 atoms, 288 k-points) on 16 vCPUs, summing to 64 min.", "r²SCAN single point, 16 runs (spin-polarised, light settings): from 92 s (13 atoms, 288 k-points) to 8.0 min (26 atoms, 144 k-points) on 32 vCPUs (AMD EPYC), summing to 73 min.", "r²SCAN single point, 2 runs (13 atoms, 288 k-points, spin-polarised, light settings): 2.5 to 3.6 min each on one H100 GPU.", "r²SCAN single point (13 atoms, 288 k-points, spin-polarised, light settings): 2.2 min on 16 vCPUs (AMD EPYC).", "r²SCAN relaxation (26 atoms, 128 k-points, spin-polarised, 7 steps): 12 min on 16 vCPUs (AMD EPYC).", "r²SCAN single point with band energies (26 atoms, 270 k-points, bands at 314 k-points, spin-polarised): 3.9 min on 16 vCPUs (AMD EPYC).", "Together these used 71 vCPU-hours and 6.3 min of an H100."]}}